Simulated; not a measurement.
{"material": "amorphous Zr₀.₉Ti₀.₁O₂ on GaN", "family": "amorphous insulators on GaN and silicon carbide", "design": {"channel": "GaN", "host": "Zr", "guest": "Ti", "share": 0.1, "nitrogen": 0}, "what": "one cell of amorphous Zr₀.₉Ti₀.₁O₂", "formula": "Ti3Zr30O66", "method": "Quenched from the melt with the learned potential PET-MAD, which also gave the vibrations, and relaxed with its cell in r²SCAN (our DFT code). The gap with vibrations is from one snapshot, so its difference from the gap at rest is noisy. A gap is at Γ. It passes over one filled level for every 20 anions, and up to as many empty ones that are spread over fewer than ten atoms. The optical permittivity is from r²SCAN in VASP.", "check_against_measurements": {"summary": "Barriers for holes were compared with 18 photoemission values from three groups, mostly of simple oxides on GaN. A change of insulator within one group's values was 0.63 eV off, against 1.03 eV for predicting no change, but among the metal oxides alone it was hardly better than predicting no change. Barriers for electrons failed the same check (1.6 eV off, no better than no change), and oxynitrides, the interface's own dipole and the other properties are unchecked.", "properties": {"barrier for holes": {"bar": "missed, with an error in a change of 0.63 eV, where 0.5 was allowed and predicting no change gives 1.03", "least_change_taken_as_resolved": "0.65 eV"}}, "failed": {"barrier for electrons": "an error in a change of 1.63 eV, against a bar of 0.50 and 1.60 for predicting no change"}}, "known_limit": "Against 12 measured cases on GaN and SiC, ten of this method's conduction edges were within about 0.8 eV, as often high as low. MgO's was about 3 eV too low, and that of an oxide of Al and Ti 1.5 eV too high. So a change in the barrier for electrons between insulators was no better than predicting none.", "caveats": ["By our own rule, a cell is partly crystallised if its cations' strongest Bragg peak is over half a perfect crystal's. Glassy ones have 0.15 to 0.4 of it, and some lie between.", "The hybrid's gaps of these glasses can miss those of real films by about 2 eV either way. Silica's is 9.9 eV against a measured 8.9 (Afanas'ev and Stesmans, 2000), and MgO's barriers on GaN are 2.3 eV for holes and 0.1 for electrons, against a measured 1.2 and 2.8 (Supardan and colleagues, 2019)."], "quench_ps": 14.1, "partly_crystallised": false, "density_g_cm3": 5.217, "optical_permittivity_zz": 4.618, "gap_ev": {"r2scan": 3.908, "hse06": 5.14, "dielectric_dependent_pbe0": 5.58, "dielectric_dependent_pbe0_with_vibrations": 5.108}, "cations": {"Ti": {"anions_around": 5.667, "median_bond_angstrom": 1.995}, "Zr": {"anions_around": 6.6, "median_bond_angstrom": 2.134}}, "largest_force_left_ev_angstrom": 0.059, "structure_from_learned_potential": {"lattice_angstrom": [[10.771, 0.0, 0.0], [0.0, 10.771, 0.0], [0.0, 0.0, 10.771]], "sites_fractional": [["O", 0.0814, 0.0485, 0.1192], ["Zr", 0.1122, 0.1981, 0.541], ["Zr", 0.4315, 0.9204, 0.1518], ["O", 0.2102, 0.8748, 0.4398], ["O", 0.5207, 0.0315, 0.5115], ["O", 0.3419, 0.2353, 0.9106], ["O", 0.7551, 0.3633, 0.3641], ["Zr", 0.3386, 0.2266, 0.7249], ["O", 0.2301, 0.9445, 0.7915], ["O", 0.7768, 0.9784, 0.6384], ["Zr", 0.0508, 0.5471, 0.491], ["O", 0.6347, 0.7538, 0.9143], ["O", 0.8266, 0.1182, 0.4083], ["O", 0.4406, 0.7153, 0.3905], ["O", 0.344, 0.0179, 0.3083], ["Zr", 0.9548, 0.7366, 0.1297], ["O", 0.3665, 0.8337, 0.9535], ["O", 0.9589, 0.2143, 0.6781], ["Zr", 0.1523, 0.8573, 0.6224], ["O", 0.0236, 0.8283, 0.2667], ["O", 0.4167, 0.4146, 0.2143], ["Zr", 0.9219, 0.3785, 0.7591], ["O", 0.1633, 0.702, 0.7472], ["O", 0.8054, 0.0359, 0.9015], ["Zr", 0.6339, 0.7432, 0.3128], ["O", 0.4471, 0.0485, 0.7914], ["O", 0.3455, 0.8448, 0.6197], ["O", 0.4214, 0.6785, 0.7669], ["Zr", 0.4382, 0.2083, 0.4409], ["O", 0.8343, 0.9715, 0.1404], ["Zr", 0.1476, 0.9659, 0.2848], ["Zr", 0.9242, 0.1267, 0.0463], ["O", 0.5068, 0.2399, 0.6212], ["O", 0.9737, 0.5551, 0.1445], ["O", 0.0223, 0.5145, 0.6805], ["O", 0.4087, 0.4074, 0.7711], ["O", 0.8638, 0.5875, 0.4618], ["Zr", 0.7384, 0.889, 0.9959], ["O", 0.6645, 0.7046, 0.5152], ["O", 0.9214, 0.5197, 0.9045], ["O", 0.7321, 0.4553, 0.0965], ["Zr", 0.9293, 0.0366, 0.7427], ["Zr", 0.2862, 0.554, 0.7296], ["O", 0.0932, 0.1438, 0.35], ["O", 0.8863, 0.7826, 0.9517], ["Zr", 0.6211, 0.6122, 0.0367], ["Zr", 0.7157, 0.0376, 0.2845], ["O", 0.5324, 0.3005, 0.0486], ["Zr", 0.6901, 0.5036, 0.4815], ["Zr", 0.5048, 0.1402, 0.9613], ["O", 0.9694, 0.3024, 0.1781], ["Zr", 0.2859, 0.6776, 0.0369], ["O", 0.2905, 0.6205, 0.2048], ["O", 0.2065, 0.326, 0.106], ["Zr", 0.9854, 0.6845, 0.8175], ["O", 0.5891, 0.0013, 0.063], ["O", 0.2354, 0.5267, 0.9233], ["O", 0.7773, 0.8623, 0.3774], ["O", 0.2785, 0.3039, 0.4045], ["O", 0.2481, 0.8625, 0.1501], ["Zr", 0.1439, 0.3256, 0.2727], ["Zr", 0.3529, 0.392, 0.0219], ["O", 0.3496, 0.0526, 0.042], ["Zr", 0.6062, 0.0535, 0.6737], ["O", 0.7538, 0.7323, 0.1464], ["Ti", 0.8954, 0.432, 0.0576], ["O", 0.059, 0.0231, 0.59], ["Zr", 0.6179, 0.6803, 0.7283], ["Zr", 0.5992, 0.3551, 0.2322], ["O", 0.4477, 0.5601, 0.0142], ["Ti", 0.3963, 0.8676, 0.7832], ["Zr", 0.3515, 0.5363, 0.3574], ["Zr", 0.5988, 0.3809, 0.7516], ["O", 0.03, 0.7348, 0.5253], ["O", 0.6438, 0.5258, 0.8581], ["O", 0.1535, 0.5031, 0.3382], ["O", 0.5689, 0.5231, 0.6248], ["Zr", 0.1895, 0.9596, 0.978], ["O", 0.1076, 0.7597, 0.9906], ["O", 0.8105, 0.6893, 0.71], ["Zr", 0.8444, 0.7844, 0.5419], ["O", 0.5671, 0.87, 0.7178], ["O", 0.003, 0.3436, 0.4416], ["O", 0.518, 0.7487, 0.1441], ["O", 0.2913, 0.1262, 0.5649], ["Ti", 0.8775, 0.2573, 0.3324], ["O", 0.6255, 0.5552, 0.2997], ["O", 0.5636, 0.177, 0.2987], ["O", 0.0407, 0.0612, 0.8968], ["O", 0.775, 0.1939, 0.1845], ["O", 0.1846, 0.3159, 0.6794], ["O", 0.5179, 0.3878, 0.4208], ["O", 0.2559, 0.5577, 0.542], ["Zr", 0.4004, 0.892, 0.447], ["O", 0.9047, 0.2896, 0.9377], ["O", 0.557, 0.9196, 0.3031], ["O", 0.7679, 0.3938, 0.6557], ["O", 0.6283, 0.2002, 0.8179], ["O", 0.9783, 0.8541, 0.724]]}, "structure_after_r2scan": {"lattice_angstrom": [[10.758, 0.187, -0.2], [0.187, 10.752, -0.207], [-0.2, -0.207, 10.844]], "sites_fractional": [["O", 0.0795, 0.0546, 0.1189], ["Zr", 0.0941, 0.1905, 0.5497], ["Zr", 0.4338, 0.9276, 0.1512], ["O", 0.2111, 0.8813, 0.4373], ["O", 0.5139, 0.0232, 0.518], ["O", 0.3413, 0.2575, 0.9117], ["O", 0.77, 0.3566, 0.369], ["Zr", 0.334, 0.2361, 0.7241], ["O", 0.2252, 0.9473, 0.7889], ["O", 0.7686, 0.9735, 0.6328], ["Zr", 0.0519, 0.5435, 0.497], ["O", 0.6325, 0.7461, 0.9216], ["O", 0.8388, 0.1064, 0.4009], ["O", 0.4345, 0.7073, 0.3847], ["O", 0.3457, 0.0207, 0.311], ["Zr", 0.9393, 0.7482, 0.1332], ["O", 0.3671, 0.8421, 0.9518], ["O", 0.9403, 0.2029, 0.6737], ["Zr", 0.1512, 0.851, 0.6155], ["O", 0.0289, 0.8382, 0.2618], ["O", 0.437, 0.4294, 0.2204], ["Zr", 0.947, 0.3748, 0.7628], ["O", 0.1655, 0.7085, 0.7435], ["O", 0.7961, 0.0381, 0.8912], ["Zr", 0.6323, 0.7355, 0.3145], ["O", 0.4318, 0.0612, 0.7853], ["O", 0.3485, 0.8462, 0.6179], ["O", 0.4251, 0.6874, 0.7681], ["Zr", 0.4483, 0.2071, 0.4383], ["O", 0.8348, 0.9585, 0.1291], ["Zr", 0.1509, 0.9703, 0.2814], ["Zr", 0.9214, 0.1298, 0.0418], ["O", 0.5133, 0.2338, 0.6196], ["O", 0.969, 0.5659, 0.1432], ["O", 0.0256, 0.5225, 0.6862], ["O", 0.4079, 0.4071, 0.7468], ["O", 0.8633, 0.5843, 0.4739], ["Zr", 0.7313, 0.8945, 0.9777], ["O", 0.6598, 0.708, 0.5147], ["O", 0.9293, 0.5179, 0.9035], ["O", 0.7377, 0.4505, 0.0937], ["Zr", 0.9227, 0.0309, 0.7374], ["Zr", 0.2936, 0.5639, 0.733], ["O", 0.0896, 0.1481, 0.3523], ["O", 0.8814, 0.7795, 0.9515], ["Zr", 0.621, 0.6072, 0.0376], ["Zr", 0.7218, 0.0242, 0.2801], ["O", 0.5295, 0.2955, 0.0628], ["Zr", 0.6934, 0.501, 0.4862], ["Zr", 0.4928, 0.1449, 0.9629], ["O", 0.9663, 0.3028, 0.1768], ["Zr", 0.2928, 0.6849, 0.0374], ["O", 0.2779, 0.5981, 0.1869], ["O", 0.2044, 0.3348, 0.1158], ["Zr", 0.9924, 0.6838, 0.8214], ["O", 0.5867, 0.0019, 0.0621], ["O", 0.2356, 0.5356, 0.9174], ["O", 0.7818, 0.8509, 0.3759], ["O", 0.3037, 0.3208, 0.3792], ["O", 0.2535, 0.8642, 0.1487], ["Zr", 0.1421, 0.3239, 0.2783], ["Zr", 0.3489, 0.4032, 0.0418], ["O", 0.3426, 0.0609, 0.0424], ["Zr", 0.6013, 0.055, 0.6809], ["O", 0.7444, 0.7277, 0.1507], ["Ti", 0.9012, 0.436, 0.0571], ["O", 0.0538, 0.0153, 0.5892], ["Zr", 0.6218, 0.6801, 0.7354], ["Zr", 0.6124, 0.3488, 0.2377], ["O", 0.4485, 0.5571, 0.0052], ["Ti", 0.3926, 0.8748, 0.7853], ["Zr", 0.3412, 0.5338, 0.3529], ["Zr", 0.6074, 0.378, 0.7453], ["O", 0.0305, 0.7342, 0.5131], ["O", 0.6438, 0.5226, 0.8592], ["O", 0.1448, 0.505, 0.3382], ["O", 0.5747, 0.5254, 0.6262], ["Zr", 0.1849, 0.9589, 0.975], ["O", 0.1104, 0.7703, 0.9815], ["O", 0.8085, 0.6902, 0.7153], ["Zr", 0.8422, 0.7801, 0.5458], ["O", 0.572, 0.8795, 0.7462], ["O", 0.0103, 0.3442, 0.4498], ["O", 0.5021, 0.744, 0.1438], ["O", 0.2828, 0.1523, 0.5553], ["Ti", 0.8855, 0.2446, 0.3282], ["O", 0.6393, 0.5481, 0.3041], ["O", 0.5745, 0.1678, 0.3018], ["O", 0.0312, 0.0538, 0.8962], ["O", 0.7786, 0.1844, 0.1846], ["O", 0.1533, 0.3027, 0.7036], ["O", 0.5405, 0.377, 0.4256], ["O", 0.2542, 0.5545, 0.5454], ["Zr", 0.3997, 0.8871, 0.446], ["O", 0.9161, 0.2883, 0.9364], ["O", 0.5602, 0.9164, 0.3038], ["O", 0.7782, 0.3929, 0.6669], ["O", 0.616, 0.2045, 0.8267], ["O", 0.9735, 0.8467, 0.714]]}, "run_times": ["r²SCAN and HSE06 on the channel's crystal in our DFT code (4 atoms): 11 s on 16 vCPUs (Intel Xeon).", "melt, quench and vibrations of the glass with PET-MAD, 6 runs (99 atoms): 1,673 to 2,534 s each on 4 vCPUs (AMD EPYC, Intel Xeon).", "r²SCAN relaxation of the glass in our DFT code, 6 runs (99 atoms): 88 to 442 s each on 16 vCPUs (AMD EPYC, Intel Xeon).", "levels of the glass in our DFT code, once with HSE06 and twice with dielectric-dependent PBE0, 6 runs (99 atoms): 208 to 513 s each on 16 vCPUs (AMD EPYC, Intel Xeon).", "melt and quench of the insulator on the channel with PET-MAD, 10 runs (282 atoms): 1,177 to 1,842 s each on 16 vCPUs (AMD EPYC).", "r²SCAN relaxation of the stack in our DFT code, 10 runs (372 atoms): 334 to 825 s each on 16 vCPUs (AMD EPYC, Intel Xeon)."]}